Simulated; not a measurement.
{"formula": "Na3Ga(HPO4)(PO4)(OH)", "space_group": "C2/m", "property": "band gap", "method": {"name": "HSE06, without phonons or spin–orbit coupling, but for the values that name the coupling", "program": "dft"}, "notes": ["HSE06's band edges were sought on its k-mesh, at points where the ground state's bands lie at or near their edges, and where its own levels pointed to a narrower gap. So a place that symmetry doesn't fix is usually taken from those bands, and is only rough.", "Coordinates of k are in the reciprocal axes of the conventional cell."], "structure": {"cell": {"a": 15.384, "b": 7.151, "c": 7.031, "beta": 96.48}, "sites": [["Na", "4e", 0.25, 0.25, 0], ["Na", "4h", 0, 0.2358, 0.5], ["Na", "4i", 0.3873, 0, 0.789], ["Ga", "4f", 0.25, 0.25, 0.5], ["H", "4i", 0.0588, 0, 0.893], ["H", "4i", 0.189, 0, 0.6827], ["P", "4i", 0.1188, 0, 0.2015], ["P", "4i", 0.3799, 0, 0.2743], ["O", "4i", 0.0269, 0, 0.2605], ["O", "4i", 0.117, 0, 0.974], ["O", "4i", 0.2411, 0, 0.6179], ["O", "4i", 0.3332, 0, 0.072], ["O", "4i", 0.4786, 0, 0.2829], ["O", "8j", 0.147, 0.3227, 0.6148], ["O", "8j", 0.17, 0.178, 0.2648]], "relaxed_in": "r²SCAN", "starting_structure": "a calculated one from the Materials Project"}, "values": {"band_gap_eV": 6.09, "gap_type": "indirect, but nearly direct", "valence_top_at": "near k = (0, 0.42, 0)", "conduction_bottom_at": "Γ", "least_direct_gap_eV": 6.11, "least_direct_gap_at": "Γ", "band_gap_with_spin_orbit_eV": 6.09}, "ground_state": {"method": "r²SCAN", "program": "dft", "energy_above_hull_meV_per_atom": 0, "band_gap_eV": 4.92, "magnetic_order": "none"}, "notes_on_the_results": {"notes": ["Spin–orbit coupling doesn't change the gap in r²SCAN on this structure, and so is taken not to change HSE06's."], "on_the_method": {"known_error": "In our tests on 19 crystals other than halides to which it gave over 6 eV, HSE06 missed the measured gap, mostly an edge of absorption, by 0.65 eV on average, and was usually too narrow."}}, "run_times": {"this_property": ["HSE06 single point with band energies (34 atoms, 18 k-points, bands at 5 k-points): 95 s on 16 vCPUs (Intel Xeon).", "r²SCAN+SOC single point with band energies (34 atoms, 36 k-points, with a search for the band edges over many further k-points): 31 s on 16 vCPUs (AMD EPYC).", "Together these used 34 vCPU-minutes.", "Of these, the runs added for a study of the band edges with spin–orbit coupling (methods run: r²SCAN+SOC) used 8.3 vCPU-minutes.", "A calculation may also rest on runs that weren't added for it."]}}